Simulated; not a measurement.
{"formula": "C12H14N2NiO4", "space_group": "C2/c", "property": "effective masses", "method": {"name": "r²SCAN+rVV10 without spin–orbit coupling or phonons, as the bare bands' conductivity masses, averaged over each edge's carriers at 300 K", "program": "The DFT code and BoltzTraP2 26.3.1", "known_error": "We have no test on magnets or on bands as narrow as its electrons' and holes', whose masses depend strongly on the functional, and whose real carriers often hop as small polarons."}, "notes": ["A carrier's mass is the harmonic mean over directions.", "The distance to the next band is the least at one k-point, among the states within 0.1 eV of the edge.", "The moments are held in their order, which a real crystal may have lost at 300 K. Another order, even of nearly the same energy, can halve or double a heavy mass.", "Values are capped at 50 mₑ. A heavier mass is only rough, and the interpolation's noise can make it far too light.", "Coordinates of k are in the reciprocal axes of the conventional cell.", "The remaining notes are on the crystal's structure and ground state.", "Without a U, the gap in r²SCAN+rVV10 of a compound with moments on an open d shell can be several times too narrow.", "r²SCAN+rVV10 can choose the wrong magnetic order, or give one to a crystal that really has none."], "caution": "Some of these results are doubtful; see the notes after them.", "values": {"electron_mass_mₑ": 14, "electron_masses_by_direction_mₑ": {"at 5° from c": 9.8, "along b": 13, "at 5° from the normal to the bc plane": 24}, "electron_density_of_states_mass_mₑ": 9.4, "effective_density_of_conduction_states_at_300_K_per_cm3": 7.2e+20, "conduction_bottom_at": "near k = (0.74, 0, −0.12)", "distance_to_the_next_conduction_band_of_its_spin_eV": 0.01, "hole_mass_mₑ": 20, "hole_masses_by_direction_mₑ": {"along b": 10, "along c": 22, "normal to the bc plane": "over 50"}, "hole_density_of_states_mass_mₑ": 8.9, "effective_density_of_valence_states_at_300_K_per_cm3": 6.7e+20, "valence_top_at": "zone-boundary point k = (0, 0, 0.5)", "distance_to_the_next_valence_band_of_its_spin_eV": 0.02}, "structure": {"cell": {"a": 19.021, "b": 6.708, "c": 10.21, "beta": 109.03}, "sites": [["N", "8f", 0.0027, 0.1675, 0.0916], ["H", "8f", 0.0261, 0.2668, 0.0411], ["H", "8f", 0.0312, 0.1112, 0.6878], ["H", "8f", 0.0953, -0.0003, 0.4592], ["H", "8f", 0.1036, 0.2328, 0.5446], ["H", "8f", 0.1071, 0.0523, 0.2074], ["H", "8f", 0.1636, 0.3064, 0.1329], ["H", "8f", 0.2188, 0.381, 0.761], ["Ni", "4e", 0, 0.3505, 0.25], ["C", "8f", 0.0549, 0.0022, 0.6344], ["C", "8f", 0.068, 0.1022, 0.5105], ["C", "8f", 0.1127, 0.4601, 0.8748], ["C", "8f", 0.1836, 0.3521, 0.9397], ["C", "8f", 0.2011, 0.2788, 0.0746], ["C", "8f", 0.2328, 0.3234, 0.8656], ["O", "8f", 0.0554, 0.4219, 0.9078], ["O", "8f", 0.1099, 0.4074, 0.2846]], "relaxed_in": "r²SCAN+rVV10", "starting_structure": "a measured one from the Crystallography Open Database"}, "ground_state": {"method": "r²SCAN+rVV10", "program": "dft", "energy_above_hull_meV_per_atom": 146, "magnetic_order": "antiferromagnetic"}, "notes_on_the_results": {"notes": ["Holes, whose edge lies at the zone-boundary point k = (0, 0, 0.5): 10.1 mₑ along b, 21.7 along c and 230 normal to the bc plane, with a harmonic mean of 20.1. Their density-of-states mass, with all bands and valleys, is 8.92 mₑ. At the edge's own wavevector, the next band of its spin lies 0.17 eV lower. Among the states within 0.1 eV of the edge, that vertical distance falls to about 0.02 eV.", "HSE06 puts the conduction bottom at zone-boundary point k = (1, 0, 0), so the electrons' masses may differ from these."]}, "run_times": {"this_property": ["r²SCAN+rVV10 single point with band energies, 5 runs (66 atoms, 72 k-points, spin-polarised): from 74 s (bands at 1 k-point) to 5.5 min (bands at 320 k-points) on 16 vCPUs (AMD EPYC), summing to 16 min.", "BoltzTraP2, band interpolation and Boltzmann transport (66 atoms, 12 bands, 105 irreducible k-points): 6 s on 4 vCPUs (AMD EPYC).", "Together these used 4.3 vCPU-hours."]}}